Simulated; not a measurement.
{"formula": "ZrS2", "space_group": "P6_3mc", "property": "Raman spectrum", "method": {"name": "harmonic modes at Γ, from force constants by displacements in r²SCAN+rVV10, and Born charges and Raman tensors by perturbation theory in r²SCAN, with Placzek's formula for a powder's areas at 532 nm and 300 K, off resonance", "program": "The DFT code, with our own scripts for the modes, their symmetries and their areas", "known_error": "In our tests on 40 insulators, half of 110 measured Raman lines were met within 1.4%, and nine in ten within 7%; the line of largest area was the one that is measured strongest in 8 of 10 crystals (whose spectra we took from memory), and no efficiency was set against a measured one."}, "notes": ["Strongest means of largest area. Widths aren't calculated, and a narrow line may stand taller.", "Only a few kinds of bond are examined in naming a mode's motion, so it may also stretch others.", "Polar modes are given at their transverse frequencies, with only the Raman area that is scattered within about 15 cm⁻¹ of those. Their longitudinal and oblique waves scatter at other frequencies, and are left out of the lines, the total and the shares.", "Stability away from Γ wasn't calculated.", "The remaining notes are on the crystal's structure and ground state.", "The gap in r²SCAN+rVV10 is typically 20 to 30% too narrow, by our tests."], "caution": "Some of these results are doubtful; see the notes after them.", "structure": {"cell": {"a": 3.677, "c": 11.854}, "sites": [["Zr", "2b", "1/3", "2/3", 0], ["S", "2a", 0, 0, 0.1216], ["S", "2b", "1/3", "2/3", 0.3785]], "relaxed_in": "r²SCAN+rVV10", "starting_structure": "a calculated one from the Open Quantum Materials Database"}, "values": {"lines_allowed_by_symmetry": 7, "strongest_line_cm-1": 322, "strongest_line_percent_of_area": 67, "strongest_line_efficiency_1e-9_per_cm_per_sr": 2700, "total_efficiency_1e-9_per_cm_per_sr": 4000, "lines": [{"frequency_cm-1": 24, "symmetry": "E2", "area_percent_of_strongest": null, "kinetic_energy_and_motion": "Zr 62%, S 38%"}, {"frequency_cm-1": 162, "symmetry": "E1", "area_percent_of_strongest": "<1", "kinetic_energy_and_motion": "S 59%, Zr 41%; stretches Zr–S"}, {"frequency_cm-1": 164, "symmetry": "E2", "area_percent_of_strongest": "<1", "kinetic_energy_and_motion": "S 62%, Zr 38%; stretches Zr–S"}, {"frequency_cm-1": 253, "symmetry": "E2", "area_percent_of_strongest": 42, "kinetic_energy_and_motion": "S 100%"}, {"frequency_cm-1": 255, "symmetry": "E1", "area_percent_of_strongest": "<1", "kinetic_energy_and_motion": "S 100%"}, {"frequency_cm-1": 322, "symmetry": "A1", "area_percent_of_strongest": 100, "kinetic_energy_and_motion": "S 99%"}, {"frequency_cm-1": 328, "symmetry": "A1", "area_percent_of_strongest": 6, "kinetic_energy_and_motion": "S 59%, Zr 41%; stretches Zr–S"}], "optical_modes_by_where_symmetry_allows_them": {"Raman": "3E2", "Raman and infrared": "2A1 + 2E1", "neither Raman nor infrared": "3B1"}, "mean_electronic_permittivity": 7.86}, "measured": ["Measured on ZrS2 (CdI2 type, P-3m1): electronic permittivity 9.23 (in the basal plane, 298 K, infrared reflectance)."], "ground_state": {"method": "r²SCAN+rVV10", "program": "dft", "energy_above_hull_meV_per_atom": 0, "magnetic_order": "none"}, "notes_on_the_results": {"notes": ["Its lines under 50 cm⁻¹ aren't counted among the strongest, in the shares or in the efficiencies. They lie close to the laser's own line, and their areas go nearly as the inverse square of an unsure frequency. As calculated, and in percent of the strongest line above 50 cm⁻¹, the area is 7 at 24 cm⁻¹.", "In the vibration at 322 cm⁻¹, with the largest move of an atom taken as 0.1 Å, the first-order changes of length include +0.04 to +0.06 Å for Zr–S (2.57 Å long).", "For the three strongest lines above 50 cm⁻¹, the sites with at least 15% of the kinetic energy are: S1 (60%) and S2 (40%) in the A1 line at 322 cm⁻¹; S2 (50%) and S1 (50%) in the E2 line at 253 cm⁻¹; Zr (41%), S2 (40%) and S1 (20%) in the A1 line at 328 cm⁻¹. An element's sites are numbered in the structure's order.", "With a least direct gap of only 1.83 eV in r²SCAN+rVV10, the Raman strengths are rough, and in our test a gap of 1.2 eV gave ZnO the wrong strongest line. They grow fast as a gap narrows, so any error in the gap shows in them, and a laser of 2.33 eV that is near the real gap, or above it, gives other strengths, by resonance."]}, "run_times": {"this_property": ["r²SCAN+rVV10 finite-difference Γ-point phonons with their ground state (6 atoms, 192 k-points): 16 s on 16 vCPUs (AMD EPYC).", "r²SCAN DFPT permittivity and Born charges with their ground state (6 atoms, 192 k-points, 576-point k-mesh for the density and further k-points of its own for the field's response): 50 s on 4 vCPUs (AMD EPYC).", "r²SCAN DFPT Raman tensors and χ⁽²⁾ with their ground state (6 atoms, 72 k-points, 676-point k-mesh for the density and further k-points of its own for the field's response): 57 s on 16 vCPUs (AMD EPYC).", "Together these used 23 vCPU-minutes."]}}